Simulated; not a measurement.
{"formula": "Zr3Pd4P4", "space_group": "Immm", "property": "band gap", "method": {"name": "HSE06, without phonons or spin–orbit coupling", "program": "dft", "known_error": "In our tests HSE06 closed several narrow gaps, of up to 0.3 eV, and an optical one of 0.75 eV. A zero can also be false where the real crystal has a lower symmetry."}, "structure": {"cell": {"a": 3.642, "b": 7.477, "c": 12.93}, "sites": [["Zr", "2a", 0, 0, 0], ["Zr", "4j", 0.5, 0, 0.3826], ["Pd", "8l", 0, 0.3142, 0.3279], ["P", "4h", 0, 0.2101, 0.5], ["P", "4i", 0, 0, 0.2295]], "relaxed_in": "r²SCAN", "starting_structure": "a calculated one from the Alexandria database"}, "values": {"band_gap_eV": 0.0}, "ground_state": {"method": "r²SCAN", "program": "dft", "energy_above_hull_meV_per_atom": 83, "band_gap_eV": 0.0, "magnetic_order": "none"}, "run_times": {"this_property": ["HSE06 single point with band energies (11 atoms, 135 k-points, bands at 11 k-points): 46 s on 16 vCPUs (Intel Xeon)."]}}